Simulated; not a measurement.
{"series": "Sc on Nb's site in different crystals", "what_changes": "the host, in order of its band gap", "about": "These values are gathered from the members' own records, and the series may have further members that aren't given here. A pair of members is compared in the methods that have both. The methods disagree on it if two put it in opposite orders, each by more than any stated margin, and it's otherwise too close to tell if one is within that margin. Signs are counted likewise. A percentage is null where the mean size is within the margin. Agreement between methods doesn't show that they're right.", "quantities": [{"quantity": "formation energy from the elements at 0 K, with the Fermi level in mid-gap, in eV", "methods_and_checks": ["The guest comes from its element at 0 K, and any atom that it replaces returns to its own, so no compound limits their chemical potentials. The Fermi level is in the middle of HSE06's gap, and each method has its own lowest charge there. The elements have r²SCAN's structures and magnetic orders in each method, but for weak moments and moves worth under 0.05 eV, and any change that r²SCAN found in a larger supercell is added in each. Unless it's noted otherwise, the r²SCAN and rev-vdW-DF2 values are VASP's, shifted by our DFT code's difference from it on single points in r²SCAN. The HSE06 value comes from the same code and supercells as its levels, with no dispersion forces. The rev-vdW-DF2 value comes from single points in VASP on r²SCAN's structures and spins, at each charge within 0.5 eV of the lowest in r²SCAN. HSE06's and rev-vdW-DF2's formation energies haven't been checked against measurements."], "members": [{"member": "Nb2O5 (C2/c)", "note": "HSE06's value rests on elemental Nb and Sc, and a hybrid is poorly suited to a metal with partly filled d bands. The shift of VASP's values is 0.38 eV upwards.", "r²SCAN": 0.93, "HSE06": 0.79, "rev-vdW-DF2": 0.74}, {"member": "LiNbO3 (R3c)", "note": "HSE06's value rests on elemental Nb and Sc, and a hybrid is poorly suited to a metal with partly filled d bands. The shift of VASP's values is 0.53 eV upwards. It was also given starting structures that our other runs suggested, which other members may have lacked.", "r²SCAN": 0.9, "HSE06": 0.76, "rev-vdW-DF2": 0.72}], "agreement": {"margin": 0.1, "all methods": {"on_each_member's_sign": {"agree": 2, "disagree": 0}, "on_each_pair's_order": {"agree": 0, "disagree": 0, "too_close_to_tell": 1}}, "HSE06 against r²SCAN": {"on_each_member's_sign": {"agree": 2, "disagree": 0}, "on_each_pair's_order": {"agree": 0, "disagree": 0, "too_close_to_tell": 1}, "mean_difference": -0.14, "mean_absolute_difference_as_percent_of_the_mean_size": 15.3, "mean_absolute_difference_in_changes_between_members_as_percent_of_their_mean_size": null}, "rev-vdW-DF2 against r²SCAN": {"on_each_member's_sign": {"agree": 2, "disagree": 0}, "on_each_pair's_order": {"agree": 0, "disagree": 0, "too_close_to_tell": 1}, "mean_difference": -0.185, "mean_absolute_difference_as_percent_of_the_mean_size": 20.2, "mean_absolute_difference_in_changes_between_members_as_percent_of_their_mean_size": null}}}]}